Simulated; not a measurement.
{"formula": "BaAs2Se4", "space_group": "Cc", "property": "refractive index and optical absorption", "method": {"name": "r²SCAN+rVV10 by independent particles, moved to HSE06's gap, without excitons, local fields, phonons or spin–orbit coupling", "program": "dft", "known_error": "In our tests on 54 crystals with direct gaps over 1.2 eV, it missed the refractive index measured below the gap by 3% on average, while Abbe numbers were about a quarter too high, and absorption near the edge was often only half the measured."}, "notes": ["The onsets share the error of HSE06's gap. In our tests on 150 semiconductors to which it gave 1 to 4 eV, HSE06 missed the measured gap by 0.3 eV on average, and was up to about 1 eV too narrow in ionic ones.", "The remaining notes are on the crystal's structure and ground state.", "The gap in r²SCAN+rVV10 is typically 20 to 30% too narrow, by our tests."], "caution": "Some of these results are doubtful; see the notes after them.", "values": {"refractive_index_at_long_wavelengths": 2.94, "electronic_permittivity": 8.65, "refractive_index_at_589_nm": 3.75, "refractive_index_at_589_nm_by_polarisation": {"along b": 3.52, "at 12° from c": 3.68, "at 36° from a": 4.05}, "birefringence_at_long_wavelengths": 0.122, "birefringence_at_589_nm": 0.531, "abbe_number": null, "onset_of_direct_absorption_at_1_per_μm_eV": 2.07, "onset_above_band_gap_eV": 0.18, "onset_of_direct_absorption_at_10_per_μm_eV": 2.23, "direct_absorption_at_589_nm_per_μm": 2.8, "efficiency_of_an_ideal_solar_cell_0.5_μm_thick_by_direct_absorption_percent": 19.4}, "structure": {"cell": {"a": 9.748, "b": 9.228, "c": 9.772, "beta": 114.35}, "sites": [["Ba", "4a", 0, 0.1922, 0], ["As", "4a", 0.065, 0.4762, 0.776], ["As", "4a", 0.3948, 0.2715, 0.9657], ["Se", "4a", 0.078, 0.1268, 0.6877], ["Se", "4a", 0.0745, 0.2751, 0.3534], ["Se", "4a", 0.258, 0.4645, 0.1979], ["Se", "4a", 0.3431, 0.0264, 0.035]], "relaxed_in": "r²SCAN+rVV10", "starting_structure": "a calculated one from the Alexandria database"}, "ground_state": {"method": "r²SCAN+rVV10", "program": "dft", "energy_above_hull_meV_per_atom": 76, "magnetic_order": "none"}, "notes_on_the_results": {"notes": ["Every transition is moved up by 0.44 eV, which makes the least direct gap 2.03 eV, as in HSE06. The band gap in HSE06 is 1.89 eV, and without phonons nothing is absorbed between the two.", "The transition across r²SCAN+rVV10's least direct gap, at Γ, is weak: its Kane energy 2|p|²/m is 0.03 eV, as a mean over polarisations. The first transition at that point whose mean Kane energy is 1 eV or more lies 0.31 eV higher.", "Some polarisation reaches 1 per μm at 2.05 eV, and at 2.14 eV all of them do, a spread of 0.09 eV. The first polarisation lies along b and the last at 13° from c, 90° apart.", "Up to 9 eV, the mean ε₂, smoothed by 0.1 eV, has a peak of 13 at 3.8 eV.", "Light of 589 nm lies above the direct gap, so the index there is the real part of a complex one, which we haven't tested and which can change fast with the wavelength. The mean index rises by 0.2539 from 656 to 486 nm, for an Abbe number of 10.9, which doesn't count, since the crystal absorbs at or near those wavelengths.", "Sunlight (AM1.5G) offers 17.2 mA/cm² above the band gap of 1.89 eV, of which a film 500 nm thick on a mirror, with no reflection at its front, absorbs 13.3 by direct transitions. With only the radiative loss of a perfect absorber with that gap, a film's efficiency would be 19.4%.", "The remaining notes are on the crystal's structure and ground state.", "The crystal's relaxation moved far from the starting structure."]}, "run_times": {"this_property": ["HSE06 single point with band energies (14 atoms, 45 k-points, bands at 8 k-points): 54 s on 16 vCPUs (AMD EPYC).", "r²SCAN+rVV10 single point with independent-particle optics (14 atoms, 45 k-points, 185 bands, k·p interpolation between the k-points): 2.5 min on 4 vCPUs (Intel Xeon).", "r²SCAN+rVV10 single point with independent-particle optics (14 atoms, 45 k-points, 1 k-point for the optics, 37 empty bands): 77 s on 4 vCPUs (AMD EPYC).", "Together these used 29 vCPU-minutes."]}}